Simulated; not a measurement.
{"series": "Ions by the loss of CO from M(C4H6)(CO), in the gas", "what_changes": "the central atom, M", "about": "These values are gathered from the members' own records, and the series may have further members that aren't given here. A pair of members is compared in the methods that have both. The methods disagree on it if two put it in opposite orders, each by more than any stated margin, and it's otherwise too close to tell if one is within that margin. Signs are counted likewise. A percentage is null where the mean size is within the margin. Agreement between methods doesn't show that they're right.", "quantities": [{"quantity": "the threshold at 0 K of dissociative ionisation, in eV", "methods_and_checks": ["A threshold is the least energy that an electron has to bring for the parts at rest, with no barrier or resonance calculated, and a negative one means that the step gives out energy. Single points in PySCF, in a triple-zeta basis with diffuse functions (quadruple zeta for CCSD(T)), on ωB97X-D3(BJ) structures, with a shared spin–orbit shift and, unless the value is vertical, zero-point energy. A member may never have been made. Each ion has the lowest form that any start reached. Other isomers weren't searched for, and may lie lower. The check that follows covers only the members that are marked as within it. On 16 measured thresholds of dissociative ionisation (of halomethanes, three hydrides and three carbonyls), ωB97M-V is off by a mean of 0.25 eV (2.1%), which passes the limit of 3% that was set beforehand, as do its trends."], "members": [{"member": "e⁻ + Mo(C4H6)(CO) → Mo(C4H6)⁺ + CO + 2 e⁻", "note": "CCSD(T) is unsure, since its triples move it by 0.66 eV for this value.", "ωB97M-V": 7.65, "PBE0-D3(BJ)": 7.93, "r²SCAN-D4": 8.1, "B2GP-PLYP-D3(BJ)": 8.18, "CCSD(T)": 7.97}, {"member": "e⁻ + Fe(C4H6)(CO) → Fe(C4H6)⁺ + CO + 2 e⁻", "note": "ωB97M-V is 0.60 eV from CCSD(T) for this value, so the main value is unsure. CCSD(T) is unsure, since its triples move it by 0.82 eV for this value. Its own record has more doubts.", "ωB97M-V": 7.74, "PBE0-D3(BJ)": 8.14, "r²SCAN-D4": 8.8, "B2GP-PLYP-D3(BJ)": 8.36, "CCSD(T)": 8.34}, {"member": "e⁻ + Ru(C4H6)(CO) → Ru(C4H6)⁺ + CO + 2 e⁻", "ωB97M-V": 8.38, "PBE0-D3(BJ)": 8.73, "r²SCAN-D4": 8.96, "B2GP-PLYP-D3(BJ)": 8.88, "CCSD(T)": 8.69}], "agreement": {"margin": 0.05, "all methods": {"on_each_member's_sign": {"agree": 3, "disagree": 0}, "on_each_pair's_order": {"agree": 3, "disagree": 0}}, "PBE0-D3(BJ) against ωB97M-V": {"on_each_member's_sign": {"agree": 3, "disagree": 0}, "on_each_pair's_order": {"agree": 3, "disagree": 0}, "mean_difference": 0.343, "mean_absolute_difference_as_percent_of_the_mean_size": 4.3, "mean_absolute_difference_in_changes_between_members_as_percent_of_their_mean_size": 16.4}, "r²SCAN-D4 against ωB97M-V": {"on_each_member's_sign": {"agree": 3, "disagree": 0}, "on_each_pair's_order": {"agree": 3, "disagree": 0}, "mean_difference": 0.697, "mean_absolute_difference_as_percent_of_the_mean_size": 8.8, "mean_absolute_difference_in_changes_between_members_as_percent_of_their_mean_size": 83.6}, "B2GP-PLYP-D3(BJ) against ωB97M-V": {"on_each_member's_sign": {"agree": 3, "disagree": 0}, "on_each_pair's_order": {"agree": 3, "disagree": 0}, "mean_difference": 0.55, "mean_absolute_difference_as_percent_of_the_mean_size": 6.9, "mean_absolute_difference_in_changes_between_members_as_percent_of_their_mean_size": 16.4}, "CCSD(T) against ωB97M-V": {"on_each_member's_sign": {"agree": 3, "disagree": 0}, "on_each_pair's_order": {"agree": 3, "disagree": 0}, "mean_difference": 0.41, "mean_absolute_difference_as_percent_of_the_mean_size": 5.2, "mean_absolute_difference_in_changes_between_members_as_percent_of_their_mean_size": 39.7}}}, {"quantity": "the threshold at 0 K of dissociative attachment, with the electron on what remains, in eV", "methods_and_checks": ["A threshold is the least energy that an electron has to bring for the parts at rest, with no barrier or resonance calculated, and a negative one means that the step gives out energy. Single points in PySCF, in a triple-zeta basis with diffuse functions (quadruple zeta for CCSD(T)), on ωB97X-D3(BJ) structures, with a shared spin–orbit shift and, unless the value is vertical, zero-point energy. A member may never have been made. Each ion has the lowest form that any start reached. Other isomers weren't searched for, and may lie lower. Thresholds of attachment aren't checked against measurements."], "members": [{"member": "e⁻ + Mo(C4H6)(CO) → Mo(C4H6)⁻ + CO", "note": "The methods disagree on the spin of Mo(C4H6)⁻: the quartet is lower in PBE0-D3(BJ) and B2GP-PLYP-D3(BJ), by up to 0.22 eV. The relaxed Mo(C4H6)⁻ is taken as the sextet in every method. The methods disagree on the spin of Mo(C4H6)⁻: the doublet is lower in B2GP-PLYP-D3(BJ), by up to 0.08 eV. The relaxed Mo(C4H6)⁻ is taken as the sextet in every method. Its own record has more doubts.", "ωB97M-V": 1.35, "PBE0-D3(BJ)": 1.58, "r²SCAN-D4": 1.63, "B2GP-PLYP-D3(BJ)": 1.94, "CCSD(T)": 1.48}, {"member": "e⁻ + Fe(C4H6)(CO) → Fe(C4H6)⁻ + CO", "note": "The methods disagree on the spin of Fe(C4H6)⁻: the sextet is lower in B2GP-PLYP-D3(BJ), by up to 0.07 eV. The relaxed Fe(C4H6)⁻ is taken as the quartet in every method. ωB97M-V is 0.38 eV from CCSD(T) for this value, so the main value is unsure. Its own record has more doubts.", "ωB97M-V": 0.88, "PBE0-D3(BJ)": 1.17, "r²SCAN-D4": 1.66, "B2GP-PLYP-D3(BJ)": 1.53, "CCSD(T)": 1.27}, {"member": "e⁻ + Ru(C4H6)(CO) → Ru(C4H6)⁻ + CO", "ωB97M-V": 1.82, "PBE0-D3(BJ)": 2.05, "r²SCAN-D4": 2.19, "B2GP-PLYP-D3(BJ)": 2.11, "CCSD(T)": 1.76}], "agreement": {"margin": 0.05, "all methods": {"on_each_member's_sign": {"agree": 3, "disagree": 0}, "on_each_pair's_order": {"agree": 2, "disagree": 0, "too_close_to_tell": 1}}, "PBE0-D3(BJ) against ωB97M-V": {"on_each_member's_sign": {"agree": 3, "disagree": 0}, "on_each_pair's_order": {"agree": 3, "disagree": 0}, "mean_difference": 0.25, "mean_absolute_difference_as_percent_of_the_mean_size": 18.5, "mean_absolute_difference_in_changes_between_members_as_percent_of_their_mean_size": 6.4}, "r²SCAN-D4 against ωB97M-V": {"on_each_member's_sign": {"agree": 3, "disagree": 0}, "on_each_pair's_order": {"agree": 2, "disagree": 0, "too_close_to_tell": 1}, "mean_difference": 0.477, "mean_absolute_difference_as_percent_of_the_mean_size": 35.3, "mean_absolute_difference_in_changes_between_members_as_percent_of_their_mean_size": 53.2}, "B2GP-PLYP-D3(BJ) against ωB97M-V": {"on_each_member's_sign": {"agree": 3, "disagree": 0}, "on_each_pair's_order": {"agree": 3, "disagree": 0}, "mean_difference": 0.51, "mean_absolute_difference_as_percent_of_the_mean_size": 37.8, "mean_absolute_difference_in_changes_between_members_as_percent_of_their_mean_size": 38.3}, "CCSD(T) against ωB97M-V": {"on_each_member's_sign": {"agree": 3, "disagree": 0}, "on_each_pair's_order": {"agree": 3, "disagree": 0}, "mean_difference": 0.153, "mean_absolute_difference_as_percent_of_the_mean_size": 14.3, "mean_absolute_difference_in_changes_between_members_as_percent_of_their_mean_size": 47.9}}}]}